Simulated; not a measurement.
{"formula": "CuMnInTe3", "space_group": "Cm", "property": "electronic permittivity and Born charges", "method": {"name": "HSE06 perturbation theory, with the ions held, on the structure from r²SCAN+rVV10, in its magnetic order and averaged over that order's domains", "program": "dft", "known_error": "In our tests of HSE06 on 15 magnetic insulators, beside four in which it gave no value or didn't finish, the electronic permittivity was typically 6% from the measured one, and no crystal's mean error was much over 10%, except in two compounds of Eu, whose values were 20 and 51% too high."}, "notes": ["The indices and the reflectance, at normal incidence, hold well below the gap and above the vibrations, and the polarisability is by Clausius and Mossotti's relation. A single permittivity is a mean over directions, and the single index and the reflectance follow from the mean electronic permittivity. The principal indices are listed lowest first, and the birefringence is their spread.", "Tensors have x along a and y in the plane of a and b, and a Born tensor is that of the atom at its site's listed position, with a row for each direction of the field. An element's sites are numbered in the structure's order.", "The structure's stability wasn't tested in HSE06.", "The values leave out spin–orbit coupling.", "The remaining notes are on the crystal's structure and ground state.", "Without a U, the gap in r²SCAN+rVV10 of a compound with moments on an open d shell can be several times too narrow.", "r²SCAN+rVV10 can choose the wrong magnetic order, or give one to a crystal that really has none."], "caution": "Some of these results are doubtful; see the notes after them.", "structure": {"cell": {"a": 14.604, "b": 4.397, "c": 6.221, "beta": 115.18}, "sites": [["Cu", "2a", 0, 0, 0], ["Mn", "2a", 0.3388, 0, 0.3271], ["In", "2a", 0.6647, 0, 0.6404], ["Te", "2a", 0.161, 0, 0.924], ["Te", "2a", 0.4959, 0, 0.2074], ["Te", "2a", 0.8464, 0, 0.5891]], "relaxed_in": "r²SCAN+rVV10", "starting_structure": "a calculated one from the Materials Project"}, "values": {"electronic_permittivity": 8.12, "refractive_index": 2.85, "principal_refractive_indices": [2.809, 2.867, 2.872], "birefringence": 0.063, "reflectance_below_the_gap": 0.231, "electronic_polarisability_Å3_per_formula_unit": 30.4, "electronic_permittivity_tensor": [[8.22, 0, 0.01], [0, 7.89, 0], [0.01, 0, 8.25]], "born_charges_e": [{"site": "Cu", "mean": 0.85, "tensor": [[0.81, 0, -0.04], [0, 0.87, 0], [0.06, 0, 0.86]]}, {"site": "Mn", "mean": 1.8, "tensor": [[1.85, 0, -0.34], [0, 1.73, 0], [0.26, 0, 1.82]]}, {"site": "In", "mean": 2.71, "tensor": [[2.69, 0, -0.04], [0, 2.85, 0], [0.09, 0, 2.6]]}, {"site": "Te1", "mean": -1.86, "tensor": [[-1.26, 0, -0.11], [0, -2.21, 0], [-0.41, 0, -2.12]]}, {"site": "Te2", "mean": -1.65, "tensor": [[-2.25, 0, 0.1], [0, -1.26, 0], [-0.13, 0, -1.44]]}, {"site": "Te3", "mean": -1.85, "tensor": [[-1.84, 0, 0.43], [0, -1.97, 0], [0.14, 0, -1.73]]}]}, "ground_state": {"method": "r²SCAN+rVV10", "program": "dft", "energy_above_hull_meV_per_atom": 24, "magnetic_order": "antiferromagnetic"}, "notes_on_the_results": {"notes": ["Those differ slightly, which adds to the error of any difference between the runs, and can by itself fail a check.", "The field's first k-mesh was too coarse, so HSE06's response is from a finer one.", "Where the gap without exact exchange is narrow or closed, as it is here, HSE06's electronic permittivity can be far off."]}, "run_times": {"this_property": ["HSE06 single point (12 atoms, 24 k-points, spin-polarised): 39 s on 16 vCPUs (AMD EPYC).", "HSE06 DFPT permittivity and Born charges with their ground state (12 atoms, 24 k-points, spin-polarised): 33 min on 32 vCPUs (AMD EPYC).", "PBEsol+U single point (12 atoms, 36 k-points, spin-polarised): 22 s on 4 vCPUs (AMD EPYC).", "PBEsol+U single point (12 atoms, 120 k-points, spin-polarised): 11 s on 16 vCPUs (AMD EPYC).", "PBEsol+U single point with band energies, 2 runs (12 atoms, 120 k-points, spin-polarised): 19 s (bands at 7 k-points) and 54 s (bands at 217 k-points) on 16 vCPUs (AMD EPYC).", "HSE06 DFPT permittivity and Born charges with their ground state (12 atoms, 120 k-points, further k-points of its own for the field's response, spin-polarised): 4.2 h on 32 vCPUs (Intel Xeon).", "Together these used 152 vCPU-hours."]}}